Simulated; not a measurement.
{"formula": "AgCuOS", "space_group": "P2_1/m", "property": "magnetic moments under pressure", "method": {"name": "r²SCAN, from cells of slightly less and more volume with the shape and atoms relaxed, at 0 K", "program": "dft", "known_error": "In our tests of r²SCAN on three strongly magnetic metals, the net moment's fall with pressure was within 12% of the measured one in two of them, but three times too small in YFe₂, and in 29 crystals whose d ln m/d ln V was 1 or more, another meta-GGA found no magnetic order in half, and typically differed by a factor of two in the rest."}, "notes": ["The remaining notes are on the crystal's structure and ground state.", "r²SCAN binds monovalent Cu in oxides too weakly against divalent Cu and the metal, by about 0.1 eV for each Cu atom in our test against measurement. So it makes Cu₂O unstable against CuO and Cu, though the real one is stable.", "r²SCAN can give a metal moments that are too large, or that the real one lacks, and can choose the wrong order."], "caution": "The crystal's structure or ground state is in some doubt; see the notes after the results.", "values": {"log_moment_slope_with_log_volume": 0.82, "hydrostatic_bulk_modulus_GPa": 72.7}, "structure": {"cell": {"a": 3.723, "b": 3.606, "c": 9.042, "beta": 90.1}, "sites": [["Ag", "2e", 0.2483, 0.25, 0.3524], ["Cu", "2e", 0.2546, 0.25, 0.932], ["O", "2e", 0.7528, 0.25, 0.9803], ["S", "2e", 0.2519, 0.25, 0.6711]], "relaxed_in": "r²SCAN", "starting_structure": "a calculated one from the Open Quantum Materials Database"}, "ground_state": {"method": "r²SCAN", "program": "dft", "energy_above_hull_meV_per_atom": 280, "magnetic_order": "antiferromagnetic"}, "notes_on_the_results": {"notes": ["With 2% less and more volume (steps of 0.02 in ln V), and the shape and atoms relaxed, in the same magnetic order, the pressure changes by +1.52 and −1.39 GPa, which is a bulk modulus of 72.7 GPa. Each 1% of volume changes a by 0.06%, b by 0.31% and c by 0.63%, and the angles too.", "The integral of the spin density's size, which is 0.21 μB per atom, changes by −1.80% when squeezed and by +1.46% when stretched, so d ln m/d ln V is 0.82.", "The remaining notes are on the crystal's structure and ground state.", "The crystal's structure is within 0.1 Å of space group Pmmn.", "The crystal's relaxation began in space group P4/nmm with 8 atoms in the primitive cell, and didn't keep that symmetry.", "Against the structure on which the magnetic orders were first compared, the lowest one's relaxation strains the crystal by up to 1.6% and shifts atoms by up to 0.18 Å."]}, "run_times": {"this_property": ["r²SCAN relaxation in a fixed cell, 9 runs (16 atoms, 360 k-points, spin-polarised): from 48 s to 2.2 min (both of those: 5 steps) on 16 vCPUs, summing to 14 min."]}}